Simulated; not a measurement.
{"formula": "RbCoF3", "space_group": "Pm-3m", "property": "magnetic order and moments", "units": {"net spin moment": "μB per formula unit", "spin moment of Co": "μB"}, "notes": ["An atom's calculated moment is the spin within a sphere whose radius is about 0.4 of its shortest bond. That isn't what is measured: in an ionic crystal it leaves out part of the ion's spin, a tenth in one test. So no difference from a measured moment is worked out.", "A ground state's magnetic order is among collinear orders.", "A ground state's net spin moment is of the spins alone.", "A ground state's spin moment of Co is of the spin within an atomic sphere.", "A hybrid's magnetic order is among a few collinear orders from r²SCAN's search.", "The starting structure is a calculated one from the Materials Cloud three-dimensional crystals database, as copied in the data set Massive Atomic Diversity, with 5 atoms in the primitive cell.", "The ground states with a U are in r²SCAN+U (U = 2.3 eV on Co) and PBE+U (U = 3.32 eV on Co).", "Each ground state has the lowest of a few collinear magnetic orders, which needn't be the real crystal's.", "A method without structure_from relaxed the crystal itself. Its time sums all of its runs on this crystal, with any search of magnetic orders. A method with structure_from starts from that ground state, whose runs its time leaves out, and so does one with relaxed_again_from, which then relaxes the crystal by its own method. Runs on elements and free atoms, which many crystals share, are mostly left out too. Machines differ, so like runs' times can differ severalfold. K-points are counted before symmetry."], "calculated": {"the local density approximation": [{"method": "LDA", "program": "our DFT code", "qualified_as": {"net spin moment": "in its own antiferromagnetic order"}, "notes": ["The ground state's runs didn't search the filling of the open d or f shell, so a state of lower energy, perhaps with a gap, may have been missed."], "values": {"magnetic order": "antiferromagnetic", "net spin moment": 0.0, "spin moment of Co": 2.39}, "vCPU_hours": 0.46, "longest_run": "Our DFT code, LDA single point (10 atoms, 648 k-points, spin-polarised): 32 s on 4 vCPUs (Intel Xeon)"}], "GGAs": [{"method": "AM05", "program": "VASP 6.6.1", "qualified_as": {"net spin moment": "in its own antiferromagnetic order"}, "notes": ["The ground state's runs didn't search the filling of the open d or f shell, so a state of lower energy, perhaps with a gap, may have been missed."], "values": {"magnetic order": "antiferromagnetic", "net spin moment": 0.0, "spin moment of Co": 2.47}}, {"method": "BLYP", "program": "our DFT code", "qualified_as": {"magnetic order": "undecided", "net spin moment": "in its own antiferromagnetic order"}, "values": {"magnetic order": "antiferromagnetic", "net spin moment": 0.0, "spin moment of Co": 2.52}, "vCPU_hours": 1.1, "longest_run": "Our DFT code, BLYP single point (10 atoms, 588 k-points, spin-polarised): 80 s on 4 vCPUs (Intel Xeon)"}, {"method": "PBE", "program": "our DFT code", "qualified_as": {"net spin moment": "in its own antiferromagnetic order"}, "values": {"magnetic order": "antiferromagnetic", "net spin moment": 0.0, "spin moment of Co": 2.51}, "vCPU_hours": 0.94, "longest_run": "Our DFT code, PBE single point (10 atoms, 384 k-points, spin-polarised): 47 s on 4 vCPUs (Intel Xeon)"}, {"method": "PBEsol", "program": "our DFT code", "qualified_as": {"magnetic order": "its energy against the other sort of order wasn't established", "net spin moment": "in its own antiferromagnetic order"}, "values": {"magnetic order": "antiferromagnetic", "net spin moment": 0.0, "spin moment of Co": 2.46}, "vCPU_hours": 0.61, "longest_run": "Our DFT code, PBEsol single point (20 atoms, 324 k-points, spin-polarised): 31 s on 16 vCPUs (Intel Xeon)"}, {"method": "revPBE", "program": "our DFT code", "qualified_as": {"magnetic order": "undecided", "net spin moment": "in its own antiferromagnetic order"}, "values": {"magnetic order": "antiferromagnetic", "net spin moment": 0.0, "spin moment of Co": 2.55}, "vCPU_hours": 1.2, "longest_run": "Our DFT code, revPBE relaxation (10 atoms, 5×5×5 k-mesh, spin-polarised, 5 steps): 55 s on 4 vCPUs (Intel Xeon)"}, {"method": "RPBE", "program": "our DFT code", "qualified_as": {"magnetic order": "undecided", "net spin moment": "in its own antiferromagnetic order"}, "values": {"magnetic order": "antiferromagnetic", "net spin moment": 0.0, "spin moment of Co": 2.56}, "vCPU_hours": 1.4, "longest_run": "Our DFT code, RPBE single point (10 atoms, 250 k-points, spin-polarised): 3.7 min on 4 vCPUs (Intel Xeon)"}], "GGAs with dispersion forces": [{"method": "BEEF-vdW", "program": "VASP 6.6.1", "qualified_as": {"magnetic order": "its energy against the other sort of order wasn't established", "net spin moment": "in its own antiferromagnetic order"}, "values": {"magnetic order": "antiferromagnetic", "net spin moment": 0.0, "spin moment of Co": 2.57}}, {"method": "optB86b-vdW", "program": "VASP 6.6.1", "qualified_as": {"magnetic order": "its energy against the other sort of order wasn't established", "net spin moment": "in its own antiferromagnetic order"}, "values": {"magnetic order": "antiferromagnetic", "net spin moment": 0.0, "spin moment of Co": 2.49}}, {"method": "optB88-vdW", "program": "VASP 6.6.1", "qualified_as": {"magnetic order": "its energy against the other sort of order wasn't established", "net spin moment": "in its own antiferromagnetic order"}, "values": {"magnetic order": "antiferromagnetic", "net spin moment": 0.0, "spin moment of Co": 2.5}}, {"method": "PBE+D3", "program": "our DFT code", "qualified_as": {"net spin moment": "in its own antiferromagnetic order"}, "values": {"magnetic order": "antiferromagnetic", "net spin moment": 0.0, "spin moment of Co": 2.5}, "vCPU_hours": 0.79, "longest_run": "Our DFT code, PBE+D3 single point (10 atoms, 384 k-points, spin-polarised): 50 s on 4 vCPUs (Intel Xeon)"}, {"method": "rev-vdW-DF2", "program": "VASP 6.6.1", "qualified_as": {"magnetic order": "its energy against the other sort of order wasn't established", "net spin moment": "in its own antiferromagnetic order"}, "values": {"magnetic order": "antiferromagnetic", "net spin moment": 0.0, "spin moment of Co": 2.49}}, {"method": "revPBE+D3", "program": "our DFT code", "qualified_as": {"net spin moment": "in its own antiferromagnetic order"}, "values": {"magnetic order": "antiferromagnetic", "net spin moment": 0.0, "spin moment of Co": 2.53}, "vCPU_hours": 0.86, "longest_run": "Our DFT code, revPBE+D3 single point (10 atoms, 384 k-points, spin-polarised): 48 s on 4 vCPUs (Intel Xeon)"}, {"method": "rVV10", "program": "VASP 6.6.1", "qualified_as": {"magnetic order": "undecided", "net spin moment": "in its own antiferromagnetic order"}, "values": {"magnetic order": "antiferromagnetic", "net spin moment": 0.0, "spin moment of Co": 2.5}}, {"method": "vdW-DF-cx", "program": "VASP 6.6.1", "qualified_as": {"magnetic order": "its energy against the other sort of order wasn't established", "net spin moment": "in its own antiferromagnetic order"}, "values": {"magnetic order": "antiferromagnetic", "net spin moment": 0.0, "spin moment of Co": 2.48}}, {"method": "vdW-DF2", "program": "VASP 6.6.1", "qualified_as": {"magnetic order": "its energy against the other sort of order wasn't established", "net spin moment": "in its own antiferromagnetic order"}, "values": {"magnetic order": "antiferromagnetic", "net spin moment": 0.0, "spin moment of Co": 2.53}}, {"method": "vdW-DF3-opt2", "program": "VASP 6.6.1", "qualified_as": {"magnetic order": "its energy against the other sort of order wasn't established", "net spin moment": "in its own antiferromagnetic order"}, "values": {"magnetic order": "antiferromagnetic", "net spin moment": 0.0, "spin moment of Co": 2.48}}], "meta-GGAs": [{"method": "LAK", "program": "VASP 6.6.1", "qualified_as": {"magnetic order": "its energy against the other sort of order wasn't established", "net spin moment": "in its own antiferromagnetic order"}, "values": {"magnetic order": "antiferromagnetic", "net spin moment": 0.0, "spin moment of Co": 2.64}}, {"method": "MS2", "program": "VASP 6.6.1", "qualified_as": {"magnetic order": "its energy against the other sort of order wasn't established", "net spin moment": "in its own antiferromagnetic order"}, "values": {"magnetic order": "antiferromagnetic", "net spin moment": 0.0, "spin moment of Co": 2.57}}, {"method": "revTPSS", "program": "VASP 6.6.1", "qualified_as": {"magnetic order": "its energy against the other sort of order wasn't established", "net spin moment": "in its own antiferromagnetic order"}, "values": {"magnetic order": "antiferromagnetic", "net spin moment": 0.0, "spin moment of Co": 2.57}}, {"method": "r²SCAN", "program": "our DFT code", "qualified_as": {"magnetic order": "undecided", "net spin moment": "in its own antiferromagnetic order"}, "values": {"magnetic order": "antiferromagnetic", "net spin moment": 0.0, "spin moment of Co": 2.6}, "vCPU_hours": 1.2, "longest_run": "Our DFT code, r²SCAN single point (20 atoms, 64 k-points, spin-polarised, light settings): 45 s on 4 vCPUs (Intel Xeon)"}, {"method": "r²SCAN+D3", "program": "our DFT code", "qualified_as": {"magnetic order": "undecided", "net spin moment": "in its own antiferromagnetic order"}, "values": {"magnetic order": "antiferromagnetic", "net spin moment": 0.0, "spin moment of Co": 2.59}, "vCPU_hours": 1.3, "longest_run": "Our DFT code, r²SCAN+D3 relaxation (10 atoms, 300 k-points, spin-polarised, 7 steps): 97 s on 16 vCPUs (AMD EPYC)"}, {"method": "r²SCAN+D4", "program": "our DFT code", "qualified_as": {"magnetic order": "undecided", "net spin moment": "in its own antiferromagnetic order"}, "values": {"magnetic order": "antiferromagnetic", "net spin moment": 0.0, "spin moment of Co": 2.59}, "vCPU_hours": 1.4, "longest_run": "Our DFT code, r²SCAN+D4 single point (10 atoms, 648 k-points, spin-polarised): 1.7 min on 4 vCPUs (Intel Xeon)"}, {"method": "r²SCAN+rVV10", "program": "our DFT code", "qualified_as": {"magnetic order": "its energy against the other sort of order wasn't established", "net spin moment": "in its own antiferromagnetic order"}, "values": {"magnetic order": "antiferromagnetic", "net spin moment": 0.0, "spin moment of Co": 2.59}, "vCPU_hours": 1.1, "longest_run": "Our DFT code, r²SCAN+rVV10 relaxation (5 atoms, 9×9×9 k-mesh, spin-polarised, 5 steps): 54 s on 4 vCPUs (Intel Xeon)"}], "functionals with a Hubbard U": [{"method": "PBE+U", "program": "our DFT code", "qualified_as": {"net spin moment": "in its own antiferromagnetic order"}, "values": {"magnetic order": "antiferromagnetic", "net spin moment": 0.0, "spin moment of Co": 2.62}, "vCPU_hours": 0.62, "longest_run": "Our DFT code, PBE+U search for the lowest filling of the orbitals (10 atoms, 16 k-points, spin-polarised, light settings): 2.5 min on 4 vCPUs (Intel Xeon)"}, {"method": "r²SCAN+U", "program": "our DFT code", "qualified_as": {"net spin moment": "in its own antiferromagnetic order"}, "values": {"magnetic order": "antiferromagnetic", "net spin moment": 0.0, "spin moment of Co": 2.64}, "vCPU_hours": 0.64, "longest_run": "Our DFT code, r²SCAN+U search for the lowest filling of the orbitals (10 atoms, 16 k-points, spin-polarised, light settings): 58 s on 4 vCPUs (AMD EPYC)"}], "hybrid functionals": [{"method": "B3LYP", "program": "our DFT code", "qualified_as": {"magnetic order": "undecided", "net spin moment": "in its own antiferromagnetic order"}, "values": {"magnetic order": "antiferromagnetic", "net spin moment": 0.0, "spin moment of Co": 2.65}, "vCPU_hours": 3.3, "longest_run": "Our DFT code, B3LYP single point (10 atoms, 4×4×4 k-mesh, spin-polarised): 2.8 min on 16 vCPUs (Intel Xeon)", "notes_on_the_results": {"notes": ["When r²SCAN's parallel spins are started again from other bonds or larger moments, they lead to a lower state than before, on which B3LYP wasn't run. So a lower state may have been missed, and no energy between orders is given."]}}, {"method": "HSE06", "program": "our DFT code", "qualified_as": {"magnetic order": "undecided", "net spin moment": "in its own antiferromagnetic order"}, "values": {"magnetic order": "antiferromagnetic", "net spin moment": 0.0, "spin moment of Co": 2.66}, "vCPU_hours": 2.4, "longest_run": "Our DFT code, HSE06 single point (10 atoms, 4×4×4 k-mesh, spin-polarised): 75 s on 16 vCPUs (AMD EPYC)", "notes_on_the_results": {"notes": ["When r²SCAN's parallel spins are started again from other bonds or larger moments, they lead to a lower state than before, on which HSE06 wasn't run. So a lower state may have been missed, and no energy between orders is given."]}}, {"method": "HSE06+D3", "program": "our DFT code", "qualified_as": {"net spin moment": "in its own antiferromagnetic order"}, "values": {"magnetic order": "antiferromagnetic", "net spin moment": 0.0, "spin moment of Co": 2.65}, "vCPU_hours": 3.3, "longest_run": "Our DFT code, HSE06+D3 relaxation (5 atoms, 128 k-points, spin-polarised, 4 steps): 3.9 min on 16 vCPUs (AMD EPYC)"}, {"method": "HSEsol", "program": "our DFT code", "qualified_as": {"magnetic order": "undecided", "net spin moment": "in its own antiferromagnetic order"}, "values": {"magnetic order": "antiferromagnetic", "net spin moment": 0.0, "spin moment of Co": 2.64}, "vCPU_hours": 5.8, "longest_run": "Our DFT code, HSEsol relaxation (10 atoms, 4×4×4 k-mesh, spin-polarised, 4 steps): 7.0 min on 16 vCPUs (AMD EPYC)", "notes_on_the_results": {"notes": ["When r²SCAN's parallel spins are started again from other bonds or larger moments, they lead to a lower state than before, on which HSEsol wasn't run. So a lower state may have been missed, and no energy between orders is given."]}}, {"method": "PBE0", "program": "our DFT code", "qualified_as": {"magnetic order": "undecided", "net spin moment": "in its own antiferromagnetic order"}, "values": {"magnetic order": "antiferromagnetic", "net spin moment": 0.0, "spin moment of Co": 2.66}, "vCPU_hours": 2.4, "longest_run": "Our DFT code, PBE0 relaxation (10 atoms, 4×4×4 k-mesh, spin-polarised, 4 steps): 79 s on 16 vCPUs (AMD EPYC)", "notes_on_the_results": {"notes": ["When r²SCAN's parallel spins are started again from other bonds or larger moments, they lead to a lower state than before, on which PBE0 wasn't run. So a lower state may have been missed, and no energy between orders is given."]}}, {"method": "r²SCAN0", "program": "our DFT code", "qualified_as": {"magnetic order": "undecided", "net spin moment": "in its own antiferromagnetic order"}, "values": {"magnetic order": "antiferromagnetic", "net spin moment": 0.0, "spin moment of Co": 2.68}, "vCPU_hours": 3.7, "longest_run": "Our DFT code, r²SCAN0 single point with band energies (10 atoms, 5×5×5 k-mesh, bands at 7 k-points, spin-polarised): 2.1 min on 16 vCPUs (Intel Xeon)", "notes_on_the_results": {"notes": ["When r²SCAN's parallel spins are started again from other bonds or larger moments, they lead to a lower state than before, on which r²SCAN0 wasn't run. So a lower state may have been missed, and no energy between orders is given."]}}, {"method": "r²SCANh", "program": "our DFT code", "qualified_as": {"magnetic order": "undecided", "net spin moment": "in its own antiferromagnetic order"}, "values": {"magnetic order": "antiferromagnetic", "net spin moment": 0.0, "spin moment of Co": 2.64}, "vCPU_hours": 2.9, "longest_run": "Our DFT code, r²SCANh single point (10 atoms, 4×4×4 k-mesh, spin-polarised): 97 s on 16 vCPUs (Intel Xeon)", "notes_on_the_results": {"notes": ["When r²SCAN's parallel spins are started again from other bonds or larger moments, they lead to a lower state than before, on which r²SCANh wasn't run. So a lower state may have been missed, and no energy between orders is given."]}}]}, "without_a_value": [{"methods": ["SCAN in VASP"], "why": "Our set-up doesn't run it."}, {"methods": ["r²SCAN-L in VASP"], "why": "Our set-up doesn't run it."}, {"methods": ["OFR2 in VASP"], "why": "Our set-up doesn't run it."}]}